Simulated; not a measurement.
{"formula": "CsGeI3", "space_group": "C2/m", "property": "Bader charges", "method": {"name": "r²SCAN+rVV10, with Bader's analysis of the density", "program": "our DFT code", "known_error": "In our tests on over 100 crystals, our DFT code's and VASP's mean charges of an element differed by 0.01 e in the median, and by about 0.3 e at most, in perchlorates, where our DFT code's match a calculation with all the electrons."}, "notes": ["A Bader charge is not an oxidation state: in a salt it's usually smaller, and in an alloy it also counts how the atoms share the space.", "Our own script averages the atoms' charges, and gives any maximum of the density on a bond between two like atoms of a non-metal or metalloid to those atoms.", "The values leave out spin–orbit coupling.", "The remaining notes are on the crystal's structure and ground state.", "The gap of a halide in r²SCAN+rVV10 is typically 25 to 35% too narrow, by our tests."], "structure": {"cell": {"a": 14.208, "b": 8.207, "c": 7.096, "beta": 90.65}, "sites": [["Cs", "4i", 0.3334, 0, 0.25], ["Ge", "2a", 0, 0, 0], ["Ge", "2c", 0, 0, 0.5], ["I", "4i", 0.1692, 0, 0.7539], ["I", "8j", 0.0846, 0.2537, 0.2519]], "relaxed_in": "r²SCAN+rVV10", "starting_structure": "a calculated one from the Alexandria database"}, "values": {"mean_charges_e": {"Cs": 0.85, "Ge": 0.75, "I": -0.53}, "mean_basin_volumes_Å3": {"Cs": 42.1, "Ge": 18.6, "I": 48.7}}, "ground_state": {"method": "r²SCAN+rVV10", "program": "our DFT code", "energy_above_hull_meV_per_atom": 0, "magnetic_order": "none"}, "run_times": {"this_property": ["Our DFT code, r²SCAN+rVV10 single point with Bader charges (10 atoms, 90 k-points): 13 s on 16 vCPUs (Intel Xeon)."]}}